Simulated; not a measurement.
{"formula": "CaAuAs", "space_group": "P6_3/mmc", "property": "phonon spectrum", "method": {"name": "harmonic phonons by finite displacements in r²SCAN", "program": "The DFT code for the forces and phonopy 4.13 for the interpolation, with our own scripts for the force constants and sums", "known_error": "In our tests on crystals that r²SCAN makes metals without moments, the entropy at 298 K was typically 2% from the measured one and at worst 13% too low (13 crystals), the highest optical frequency at Γ, without any longitudinal shift, typically 4% and at worst 14% (14), and the zone's boundary wasn't tested."}, "notes": ["The force constants are from frozen waves at 8 distinct wavevectors, on a superlattice that is at least 15 Å across.", "The electrons are smeared by 0.15 eV, which weakens any anomaly that comes from the Fermi surface.", "The sums over the modes are given whether or not the crystal survives to each temperature, and leave out anharmonicity, thermal expansion and the electrons' part.", "The k-points can move a metal's low modes far: in our tests a denser mesh raised one by half in one metal, and made a large imaginary one real in another.", "An instability that the Fermi surface causes between the calculated wavevectors could be missed, as could a weak one to a uniform strain.", "The Debye temperature is that of a Debye spectrum with the same mean frequency, and can lie far from the usual one, which rests on the sound waves.", "The dispersion's lines are in the reciprocal axes of the conventional cell, and run from Γ up to the wave that doubles the primitive cell. A point with * is interpolated, which is least sure for the lowest branches, and can make a real mode imaginary.", "The values leave out spin–orbit coupling."], "caution": "Some of these results are doubtful; see the notes after them.", "structure": {"cell": {"a": 4.411, "c": 7.966}, "sites": [["Ca", "2a", 0, 0, 0], ["Au", "2c", "1/3", "2/3", 0.25], ["As", "2d", "1/3", "2/3", 0.75]], "relaxed_in": "r²SCAN", "starting_structure": "a calculated one from the Materials Project"}, "values": {"has_imaginary_modes": false, "highest_frequency_cm-1": 229, "optical_frequencies_at_gamma_cm-1": [21, 49, 50, 50, 97, 122, 122, 128, 128, 151, 171, 171, 172, 172, 229], "frequencies_at_zone_boundary_cm-1": {"A": [34, 34, 34, 34, 42, 42, 77, 77, 125, 125, 125, 125, 172, 172, 172, 172, 209, 209], "M": [43, 45, 47, 58, 73, 77, 87, 94, 124, 129, 139, 143, 158, 174, 206, 209, 213, 218], "L": [45, 45, 52, 52, 75, 75, 90, 90, 126, 126, 149, 149, 157, 157, 210, 210, 213, 213]}, "dispersion_cm-1": {"(ζ, 0, 0)": {"ζ = 0": [0, 0, 0, 21, 49, 49, 49, 97, 122, 122, 128, 128, 151, 171, 171, 172, 172, 229], "ζ = 1/8*": [19, 20, 35, 46, 49, 50, 58, 94, 123, 126, 127, 136, 149, 178, 180, 183, 186, 215], "ζ = 1/4": [35, 35, 48, 50, 54, 73, 77, 88, 125, 126, 135, 146, 154, 182, 194, 201, 204, 206], "ζ = 3/8*": [42, 44, 48, 54, 66, 83, 85, 90, 124, 128, 141, 142, 163, 170, 203, 210, 211, 215], "ζ = 1/2": [43, 45, 47, 58, 73, 77, 87, 94, 124, 129, 139, 143, 158, 174, 206, 209, 213, 218]}, "(ζ, ζ, 0)": {"ζ = 0": [0, 0, 0, 21, 49, 49, 49, 97, 122, 122, 128, 128, 151, 171, 171, 172, 172, 229], "ζ = 1/6*": [39, 45, 51, 53, 58, 75, 82, 87, 128, 129, 136, 144, 158, 176, 196, 200, 210, 212], "ζ = 1/4": [50, 50, 53, 54, 69, 82, 86, 91, 134, 135, 139, 141, 161, 163, 197, 202, 221, 223], "ζ = 1/3*": [51, 51, 53, 53, 76, 76, 91, 91, 138, 140, 140, 148, 148, 161, 198, 198, 224, 228], "ζ = 1/2": [43, 45, 47, 58, 73, 77, 87, 94, 124, 129, 139, 143, 158, 174, 206, 209, 213, 218]}, "(0, 0, ζ)": {"ζ = 0": [0, 0, 0, 21, 49, 49, 49, 97, 122, 122, 128, 128, 151, 171, 171, 172, 172, 229], "ζ = 1/8*": [9, 9, 16, 30, 48, 48, 49, 96, 122, 122, 127, 127, 157, 171, 171, 172, 172, 228], "ζ = 1/4*": [18, 18, 28, 45, 45, 48, 48, 92, 123, 123, 127, 127, 171, 171, 172, 172, 173, 226], "ζ = 3/8*": [27, 27, 36, 40, 40, 46, 64, 86, 124, 124, 126, 126, 171, 171, 172, 172, 192, 220], "ζ = 1/2": [34, 34, 34, 34, 42, 42, 77, 77, 125, 125, 125, 125, 172, 172, 172, 172, 209, 209]}}, "density_of_states": {"bin_width_cm-1": 20, "percent_of_modes": [0, 3, 21, 9, 11, 0, 15, 12, 6, 7, 13, 3]}, "mean_frequency_cm-1": 122, "mean_frequency_by_element_cm-1": {"Ca": 144, "Au": 73, "As": 147}, "debye_temperature_of_the_mean_frequency_K": 233, "widest_gap_cm-1": 25, "branch_groups": [{"branches": 8, "range_cm-1": [0, 97], "kinetic_energy_percent": {"Au": 66, "As": 30}}, {"branches": 10, "range_cm-1": [122, 229], "kinetic_energy_percent": {"Ca": 57, "As": 36}}], "zero_point_energy_meV_per_atom": 22.6, "vibrational_free_energy_meV_per_atom": {"50 K": 21, "100 K": 15, "200 K": -12, "298 K": -51, "600 K": -213, "1000 K": -488}, "vibrational_entropy_J_per_K_mol_atoms": {"50 K": 7.4, "100 K": 18.1, "200 K": 32.9, "298 K": 42.3, "600 K": 59.5, "1000 K": 72.1}, "isochoric_heat_capacity_J_per_K_mol_atoms": {"50 K": 11.4, "100 K": 19.0, "200 K": 23.1, "298 K": 24.1, "600 K": 24.7, "1000 K": 24.9}, "isochoric_specific_heat_at_298_K_J_per_g_K": 0.232, "mean_on_site_force_constant_N_per_m": {"Ca": 51, "Au": 86, "As": 115}, "rms_displacement_along_one_axis_at_298_K_Å": {"Ca": 0.112, "Au": 0.113, "As": 0.109}, "rms_displacement_along_one_axis_at_0_K_Å": {"Ca": 0.056, "Au": 0.038, "As": 0.046}, "rms_displacement_by_axis_at_298_K_Å": {"Ca": {"c": 0.103, "perpendicular to c": 0.116}, "Au": {"c": 0.131, "perpendicular to c": 0.104}, "As": {"c": 0.139, "perpendicular to c": 0.09}}}, "ground_state": {"method": "r²SCAN", "program": "dft", "energy_above_hull_meV_per_atom": 0, "magnetic_order": "none"}, "notes_on_the_results": {"notes": ["The zone's boundary is listed only where a wave doubles the cell. The softest mode there has 69% of its kinetic energy on Au and 23% on As, and moves the atoms mostly perpendicular to c.", "It's calculated as a metal, without LO–TO splitting, so if the real crystal has a gap, the top of each band of modes may be too low."]}, "run_times": {"this_property": ["r²SCAN single point (6 atoms, 1,152 k-points): 18 s on 4 vCPUs (AMD EPYC).", "r²SCAN single point, 27 runs: from 25 s (6 atoms, 1,152 k-points) to 3.3 min (24 atoms, 288 k-points) on 16 vCPUs, summing to 43 min.", "phonopy, phonon spectrum and thermal properties from given force constants (6 atoms): 2 s on 4 vCPUs (AMD EPYC).", "phonopy, phonon density of states from given force constants (6 atoms): 1 s on 4 vCPUs (Intel Xeon).", "phonopy, phonon dispersion from given force constants (6 atoms): 1 s on 4 vCPUs (Intel Xeon).", "Together these used 12 vCPU-hours."]}}